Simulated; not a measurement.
{"formula": "Ti3Ni4Bi4", "space_group": "I-42m", "property": "electric field gradients and quadrupole couplings", "method": {"name": "r²SCAN", "program": "our DFT code", "known_error": "In our tests on 74 crystals, 83 quadrupole couplings of various elements lay typically 10% from the measured ones, and within 25% four times in five, though small ones can be far off."}, "notes": ["The gradients are for atoms at rest. Vzz is the tensor's principal value of largest size. A coupling is the size of eQVzz/h, for the isotope's tabulated quadrupole moment Q (Stone, IAEA, INDC(NDS)-0833, 2021, and for Bi arXiv:2503.19488). A site's number counts its element's sites in the structure's order. The gradients are calculated with harder PAW data than usual, which can change the gradients at elements other than Bi by about a tenth.", "Spin–orbit coupling is left out, which can move the gradients at and beside Bi. In our tests it moved some heavy elements' by next to nothing, and Bi's in Bi₂Se₃ by over half.", "The gradient at Ni is less sure than the known error says. In our repeats of gradients over 0.3 × 10²¹ V/m² that passed our other checks, our DFT code's and VASP's sizes differed by over a quarter at 17 of 48 sites of Ni and 12 of 44 of Ir, against 4% of all others.", "The remaining notes are on the crystal's structure and ground state.", "Without spin–orbit coupling, the gap in r²SCAN of a compound of Pb, Bi or Po can be far wider than the real one, as it is in PbTe and Bi₂Te₃."], "values": {"sites": {"Ti1": {"Vzz_1e21_V_per_m2": -0.99, "asymmetry": 0.0, "isotope": "49Ti", "quadrupole_coupling_size_MHz": 5.93, "highest_NQR_line_MHz": 1.27}, "Ti2": {"Vzz_1e21_V_per_m2": -0.047, "asymmetry": 0.0, "isotope": "49Ti", "quadrupole_coupling_size_MHz": 0.282, "highest_NQR_line_MHz": 0.06}, "Ni": {"Vzz_1e21_V_per_m2": -3.45, "asymmetry": 0.1, "isotope": "61Ni", "quadrupole_coupling_size_MHz": 13.5, "highest_NQR_line_MHz": 6.76}, "Bi1": {"Vzz_1e21_V_per_m2": 19.9, "asymmetry": 0.09, "Vzz_axis": "at right angles to c", "isotope": "209Bi", "quadrupole_coupling_size_MHz": 204, "highest_NQR_line_MHz": 33.9}, "Bi2": {"Vzz_1e21_V_per_m2": -19.0, "asymmetry": 0.73, "Vzz_axis": "at right angles to c", "isotope": "209Bi", "quadrupole_coupling_size_MHz": 194, "highest_NQR_line_MHz": 30.9}}}, "structure": {"cell": {"a": 6.024, "c": 11.875}, "sites": [["Ti", "2a", 0, 0, 0], ["Ti", "4d", 0, 0.5, 0.25], ["Ni", "8i", 0.2308, 0.2308, 0.1303], ["Bi", "4c", 0, 0.5, 0], ["Bi", "4e", 0, 0, 0.2702]], "relaxed_in": "r²SCAN", "starting_structure": "a calculated one from the Open Quantum Materials Database"}, "ground_state": {"method": "r²SCAN", "program": "our DFT code", "energy_above_hull_meV_per_atom": 0, "magnetic_order": "none"}, "notes_on_the_results": {"notes": ["By Löwdin's projections, Bi1's p orbital along the axis of Vzz holds 1.23 electrons, and the two across it 1.29 each on average; Bi2's p orbital along the axis of Vzz holds 1.31 electrons, and the two across it 1.23 each on average. These counts move charge from anions to cations, so they compare only between sites with like neighbours, and to about 0.03 electron. In our tests an imbalance of under 0.2 electron followed the gradient poorly."]}, "run_times": {"this_property": ["Our DFT code, r²SCAN single point with electric field gradients (11 atoms, 200 k-points, 800 eV cutoff): 59 s on 4 vCPUs (AMD EPYC).", "Our DFT code, r²SCAN single point (11 atoms, 200 k-points): 20 s on 4 vCPUs (AMD EPYC).", "Together these used 5.3 vCPU-minutes."]}}